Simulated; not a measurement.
{"formula": "HfNi4Ag", "space_group": "F-43m", "property": "magnetic ground state among collinear orders", "method": {"name": "r²SCAN", "program": "dft", "known_error": "On metals of V to Ni other than oxides and halides in our tests, it told rightly whether a magnet has a net moment or is an antiferromagnet in 82 of 96, made strong magnets' net moments 14% too large on average, and gave moments to 13 of 22 that have no magnetic order. Its competing phases and elements may have used any of our builds. Put on one zero, their energies agreed within 0.13 meV per atom in nine of ten, but about one magnetic run in fifty ended in another state."}, "notes": ["The values leave out spin–orbit coupling."], "values": {"magnetic_order": "none", "kind_of_order_is_decided_in_this_method": true, "net_moment_μB_per_formula_unit": 0.0}, "structure": {"cell": {"a": 6.754}, "sites": [["Hf", "4a", 0, 0, 0], ["Ni", "16e", 0.6245, 0.6245, 0.6245], ["Ag", "4c", 0.25, 0.25, 0.25]], "relaxed_in": "r²SCAN", "starting_structure": "a calculated one from the Alexandria database"}, "ground_state": {"method": "r²SCAN", "program": "dft", "energy_above_hull_meV_per_atom": 18}, "notes_on_the_results": {"notes": ["Weak moments appear on a coarse mesh of k-points, but not on the finest."]}}